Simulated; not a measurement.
{"formula": "Sm2Be2GeO7", "space_group": "P-42_1m", "property": "infrared spectrum", "method": {"name": "r²SCAN, from the harmonic vibrations at Γ and the Born charges", "program": "our DFT code", "known_error": "In our tests of r²SCAN on 200 measured infrared and Raman lines of 41 crystals, half of the frequencies were within 1.6% and nine in ten within 7%, soft ones worst, but no intensity was compared with a measurement; none of those tests used our PAW files with 4f in the core."}, "notes": ["By symmetry, the optical modes are 10A1 + 7B1, seen in Raman spectra alone; 10B2 + 18E, seen in both Raman and infrared spectra; and 6A2, seen in neither.", "Only a few kinds of bond are examined in naming a mode's motion, so it may also stretch others.", "The lines are at their harmonic, transverse frequencies. Stability away from Γ wasn't calculated. Intensities are areas, averaged over directions and for a mole of the formula as it's written. A relative one has the largest as 100, and is null where symmetry forbids the line. Brackets give the direction of the field that is absorbed. Only the main shares of the kinetic energy are given.", "The remaining notes are on the crystal's structure and ground state.", "Sm is calculated as trivalent, with its 4f electrons held in the core, so their moment and levels are left out. Its PAW file is pslibrary's, regenerated with an added f projector that was set by agreement with VASP.", "Sm's empty 4f level may really lie below the conduction band, and narrow the gap.", "The gap in r²SCAN is usually too narrow, unless a real 4f level lies inside it."], "caution": "Some of these results are doubtful; see the notes after them.", "values": {"infrared_active_lines": 28, "strongest_line_cm-1": 906, "its_intensity_km_per_mol": 1312, "total_intensity_km_per_mol": 9022, "highest_polar_longitudinal_frequency_cm-1": 1014, "lines": [{"frequency_cm-1": 95, "symmetry": "E (⊥ c)", "relative_intensity": 2, "raman_active": true, "kinetic_energy": "Sm 84%"}, {"frequency_cm-1": 98, "symmetry": "B1", "relative_intensity": null, "raman_active": true, "kinetic_energy": "Sm 93%"}, {"frequency_cm-1": 114, "symmetry": "A1", "relative_intensity": null, "raman_active": true, "kinetic_energy": "Sm 99%"}, {"frequency_cm-1": 130, "symmetry": "A2", "relative_intensity": null, "raman_active": false, "kinetic_energy": "Sm 89%"}, {"frequency_cm-1": 136, "symmetry": "E (⊥ c)", "relative_intensity": 3, "raman_active": true, "kinetic_energy": "Sm 73%, Ge 17%"}, {"frequency_cm-1": 156, "symmetry": "A1", "relative_intensity": null, "raman_active": true, "kinetic_energy": "Sm 88%"}, {"frequency_cm-1": 175, "symmetry": "E (⊥ c)", "relative_intensity": 23, "raman_active": true, "kinetic_energy": "Sm 42%, Ge 30%, O 24%"}, {"frequency_cm-1": 182, "symmetry": "B1", "relative_intensity": null, "raman_active": true, "kinetic_energy": "Ge 67%, O 26%"}, {"frequency_cm-1": 194, "symmetry": "B2 (∥ c)", "relative_intensity": 15, "raman_active": true, "kinetic_energy": "Sm 58%, Ge 21%, O 20%"}, {"frequency_cm-1": 202, "symmetry": "E (⊥ c)", "relative_intensity": 4, "raman_active": true, "kinetic_energy": "Ge 43%, O 29%, Sm 26%"}, {"frequency_cm-1": 217, "symmetry": "B2 (∥ c)", "relative_intensity": 4, "raman_active": true, "kinetic_energy": "Sm 67%, Ge 21%"}, {"frequency_cm-1": 250, "symmetry": "A2", "relative_intensity": null, "raman_active": false, "kinetic_energy": "O 80%"}, {"frequency_cm-1": 256, "symmetry": "E (⊥ c)", "relative_intensity": 70, "raman_active": true, "kinetic_energy": "O 79%"}, {"frequency_cm-1": 261, "symmetry": "B1", "relative_intensity": null, "raman_active": true, "kinetic_energy": "O 93%"}, {"frequency_cm-1": 280, "symmetry": "E (⊥ c)", "relative_intensity": 0, "raman_active": true, "kinetic_energy": "O 96%"}, {"frequency_cm-1": 288, "symmetry": "A1", "relative_intensity": null, "raman_active": true, "kinetic_energy": "O 84%"}, {"frequency_cm-1": 295, "symmetry": "E (⊥ c)", "relative_intensity": 22, "raman_active": true, "kinetic_energy": "O 82%"}, {"frequency_cm-1": 297, "symmetry": "A2", "relative_intensity": null, "raman_active": false, "kinetic_energy": "O 99%"}, {"frequency_cm-1": 308, "symmetry": "B2 (∥ c)", "relative_intensity": 45, "raman_active": true, "kinetic_energy": "O 57%, Ge 23%"}, {"frequency_cm-1": 315, "symmetry": "A1", "relative_intensity": null, "raman_active": true, "kinetic_energy": "O 89%"}, {"frequency_cm-1": 321, "symmetry": "E (⊥ c)", "relative_intensity": 1, "raman_active": true, "kinetic_energy": "O 74%, Ge 23%"}, {"frequency_cm-1": 341, "symmetry": "A1", "relative_intensity": null, "raman_active": true, "kinetic_energy": "O 95%"}, {"frequency_cm-1": 350, "symmetry": "B1", "relative_intensity": null, "raman_active": true, "kinetic_energy": "O 93%"}, {"frequency_cm-1": 353, "symmetry": "E (⊥ c)", "relative_intensity": 44, "raman_active": true, "kinetic_energy": "O 84%"}, {"frequency_cm-1": 385, "symmetry": "B2 (∥ c)", "relative_intensity": 6, "raman_active": true, "kinetic_energy": "O 94%"}, {"frequency_cm-1": 391, "symmetry": "E (⊥ c)", "relative_intensity": 5, "raman_active": true, "kinetic_energy": "O 88%"}, {"frequency_cm-1": 439, "symmetry": "B2 (∥ c)", "relative_intensity": 0, "raman_active": true, "kinetic_energy": "O 87%"}, {"frequency_cm-1": 448, "symmetry": "A2", "relative_intensity": null, "raman_active": false, "kinetic_energy": "O 99%"}, {"frequency_cm-1": 461, "symmetry": "B1", "relative_intensity": null, "raman_active": true, "kinetic_energy": "O 92%"}, {"frequency_cm-1": 463, "symmetry": "E (⊥ c)", "relative_intensity": 7, "raman_active": true, "kinetic_energy": "O 82%"}, {"frequency_cm-1": 471, "symmetry": "A1", "relative_intensity": null, "raman_active": true, "kinetic_energy": "O 99%"}, {"frequency_cm-1": 487, "symmetry": "B2 (∥ c)", "relative_intensity": 2, "raman_active": true, "kinetic_energy": "O 92%"}, {"frequency_cm-1": 507, "symmetry": "E (⊥ c)", "relative_intensity": 3, "raman_active": true, "kinetic_energy": "O 75%, Be 20%"}, {"frequency_cm-1": 560, "symmetry": "E (⊥ c)", "relative_intensity": 98, "raman_active": true, "kinetic_energy": "O 53%, Be 46%"}, {"frequency_cm-1": 579, "symmetry": "B1", "relative_intensity": null, "raman_active": true, "kinetic_energy": "Be 89%", "motion": "stretches Be–O"}, {"frequency_cm-1": 609, "symmetry": "A2", "relative_intensity": null, "raman_active": false, "kinetic_energy": "Be 73%, O 26%"}, {"frequency_cm-1": 620, "symmetry": "B2 (∥ c)", "relative_intensity": 2, "raman_active": true, "kinetic_energy": "O 96%"}, {"frequency_cm-1": 623, "symmetry": "A1", "relative_intensity": null, "raman_active": true, "kinetic_energy": "O 93%"}, {"frequency_cm-1": 642, "symmetry": "E (⊥ c)", "relative_intensity": 40, "raman_active": true, "kinetic_energy": "Be 60%, O 38%"}, {"frequency_cm-1": 736, "symmetry": "A1", "relative_intensity": null, "raman_active": true, "kinetic_energy": "Be 74%, O 26%", "motion": "stretches Be–O"}, {"frequency_cm-1": 754, "symmetry": "E (⊥ c)", "relative_intensity": 64, "raman_active": true, "kinetic_energy": "O 64%, Be 29%", "motion": "stretches Be–O"}, {"frequency_cm-1": 757, "symmetry": "B1", "relative_intensity": null, "raman_active": true, "kinetic_energy": "O 85%"}, {"frequency_cm-1": 759, "symmetry": "E (⊥ c)", "relative_intensity": 24, "raman_active": true, "kinetic_energy": "O 78%"}, {"frequency_cm-1": 766, "symmetry": "B2 (∥ c)", "relative_intensity": 48, "raman_active": true, "kinetic_energy": "Be 80%, O 19%", "motion": "stretches Be–O"}, {"frequency_cm-1": 804, "symmetry": "B2 (∥ c)", "relative_intensity": 19, "raman_active": true, "kinetic_energy": "O 85%"}, {"frequency_cm-1": 825, "symmetry": "E (⊥ c)", "relative_intensity": 3, "raman_active": true, "kinetic_energy": "O 61%, Be 31%"}, {"frequency_cm-1": 832, "symmetry": "A2", "relative_intensity": null, "raman_active": false, "kinetic_energy": "O 85%"}, {"frequency_cm-1": 835, "symmetry": "A1", "relative_intensity": null, "raman_active": true, "kinetic_energy": "O 85%, Be 15%"}, {"frequency_cm-1": 896, "symmetry": "A1", "relative_intensity": null, "raman_active": true, "kinetic_energy": "Be 82%, O 18%", "motion": "stretches Be–O"}, {"frequency_cm-1": 906, "symmetry": "B2 (∥ c)", "relative_intensity": 100, "raman_active": true, "kinetic_energy": "Be 84%", "motion": "stretches Be–O"}, {"frequency_cm-1": 967, "symmetry": "E (⊥ c)", "relative_intensity": 35, "raman_active": true, "kinetic_energy": "O 50%, Be 49%", "motion": "stretches Be–O"}]}, "structure": {"cell": {"a": 7.504, "c": 4.849}, "sites": [["Sm", "4e", 0.1589, 0.6589, 0.4955], ["Be", "4e", 0.3659, 0.8659, 0.0434], ["Ge", "2a", 0, 0, 0], ["O", "2c", 0, 0.5, 0.8239], ["O", "4e", 0.358, 0.858, 0.7183], ["O", "8f", 0.0789, 0.1724, 0.7911]], "relaxed_in": "r²SCAN", "starting_structure": "a measured one from the Crystallography Open Database"}, "ground_state": {"method": "r²SCAN", "program": "our DFT code", "energy_above_hull_meV_per_atom": 0, "magnetic_order_without_4f_moments": "none"}, "notes_on_the_results": {"notes": ["The second strongest line, at 560 cm⁻¹, is 98% as strong as the strongest, so a small error could make them change places.", "The Born charges, as means over directions and each element's atoms, are 3.83 for Sm, 1.83 for Be, 3.41 for Ge and −2.10 for O. A line's dipole needn't follow from the mean Born charges, since their principal values run from −2.47 to −1.69 for O."]}, "run_times": {"this_property": ["Our DFT code, r²SCAN DFPT Γ-point phonons, permittivity and Born charges with their ground state (24 atoms, 45 k-points, 96-point k-mesh for the field's response in a reduced basis): 6.8 min on 16 vCPUs (AMD EPYC)."]}}